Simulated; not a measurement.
{"material": "amorphous Zr₆₃Ti₂₇Al₁₀", "family": "amorphous metals", "design": {"base": "Zr", "second": "Al", "second_percent": 10, "third": "Ti", "third_percent": 27, "fourth": null, "fourth_percent": 0}, "nominal_atomic_percent": {"Al": 10.0, "Ti": 27.0, "Zr": 63.0}, "method": "One cell of this glass, which learned potentials quenched from the melt and DFT then relaxed. One cell's values scatter about the glass's. So fast a quench leaves more disorder than a real glass has, and the composition may really crystallise or unmix. VASP then calculated the cells in r²SCAN at one k-point, without spin. A cell counts as relaxed if no force is over 0.15 eV/Å. A learned potential proposes how the ions follow a strain, and directions in which it slides are pinned. That can leave one cell's modulus a fifth too high. The moduli are Voigt's averages, an upper bound. Neighbours are counted within the mean of their solid-angle shells, and their means are over the atoms. The mean bond length is over all those pairs. The check against measurements used each kind of bond's median instead, and not this mean. The formation energy is from the elements' crystals and molecules, whose runs had their own cutoff and k-meshes, with no correction.", "check_against_measurements": {"summary": "Against measurements on amorphous metals, this method's mean error, and its root-mean-square error in a change, were: density 3% high and 9% (31 cases); Young's modulus 9% low and 17% (58 cases, and 2 with no value). Over amorphous materials of all sorts, they were 1% high and 2% for 50 bond lengths, and 1% high and 13% for 53 coordination numbers. No formation energy or thermal conductivity was compared. Magnetisations were compared almost only for alloys rich in Fe, Co and Ni. The spins start parallel, so a dilute alloy can keep a moment here and really be no ferromagnet, as Co₄₅Y₅₅ did, with 0.12 T.", "properties": {"density": {"bar": "missed, with an error in a change of 9%, against a bar of 5.5% and 80% for predicting no change", "least_change_taken_as_resolved": "10%"}, "Young's modulus": {"bar": "missed, with an error in a change of 17% (20% among films), against a bar of 11% and 81% for predicting no change", "least_change_taken_as_resolved": "22%"}}}, "atoms_in_the_cell": {"Al": 10, "Ti": 27, "Zr": 63}, "density_g_per_cm3": 5.784, "youngs_modulus_gpa": null, "mean_coordination": 11.92, "mean_bond_length_angstrom": 3.117, "formation_energy_ev_per_atom": 0.031, "bulk_modulus_gpa": null, "shear_modulus_gpa": null, "failures": [], "structure_from_the_learned_potential": {"cubic_cell_side_angstrom": 12.804, "positions_angstrom": {"Al": [[11.312, 9.22, 5.984], [6.031, 10.768, 5.42], [9.444, 8.611, 1.471], [1.102, 1.732, 9.388], [4.991, 1.694, 7.448], [0.511, 10.242, 11.085], [9.003, 4.124, 10.442], [7.718, 4.86, 6.333], [10.17, 0.783, 8.189], [5.804, 7.063, 11.371]], "Ti": [[10.959, 3.055, 2.057], [5.808, 0.272, 9.965], [5.324, 4.653, 8.1], [2.324, 10.987, 0.506], [7.168, 9.142, 12.639], [8.383, 12.267, 4.661], [7.1, 2.073, 5.353], [3.653, 0.391, 12.186], [6.231, 12.317, 2.776], [0.964, 7.947, 5.789], [11.834, 7.306, 0.727], [0.268, 7.33, 11.038], [3.603, 0.182, 2.043], [12.349, 2.259, 4.185], [8.585, 9.764, 5.732], [7.296, 5.856, 9.086], [10.114, 10.316, 3.554], [11.872, 6.519, 7.009], [5.145, 11.051, 0.663], [1.174, 8.703, 0.66], [9.72, 1.859, 5.597], [12.39, 8.901, 8.619], [2.624, 12.004, 10.168], [10.878, 12.021, 10.81], [7.965, 8.348, 9.911], [2.414, 9.665, 8.776], [7.153, 7.081, 1.654]], "Zr": [[7.48, 2.722, 8.324], [0.612, 0.254, 11.929], [5.034, 10.276, 10.685], [9.273, 7.407, 7.278], [7.472, 4.503, 3.443], [4.252, 11.689, 7.722], [8.404, 3.46, 0.356], [12.356, 2.352, 6.976], [2.454, 2.607, 4.223], [11.687, 10.592, 0.803], [5.297, 7.135, 3.748], [0.813, 4.963, 5.5], [8.526, 1.17, 10.609], [0.398, 10.04, 3.466], [6.468, 7.526, 6.337], [0.156, 4.621, 9.279], [11.678, 7.484, 3.734], [9.827, 5.68, 1.964], [0.271, 4.803, 2.454], [7.982, 11.162, 10.882], [8.688, 11.563, 1.094], [3.784, 2.22, 9.979], [11.225, 12.173, 5.85], [3.528, 3.114, 0.361], [4.753, 7.684, 8.755], [6.977, 9.551, 2.993], [3.533, 5.276, 10.603], [2.915, 8.444, 11.242], [1.124, 3.353, 11.762], [12.737, 12.051, 8.736], [1.829, 6.899, 8.32], [3.536, 6.191, 5.879], [5.653, 5.066, 0.722], [11.329, 4.723, 12.307], [3.722, 9.075, 5.983], [6.222, 3.628, 11.01], [10.178, 4.108, 7.846], [6.468, 0.922, 0.092], [7.472, 12.689, 7.357], [11.254, 0.013, 2.805], [10.479, 4.595, 4.772], [1.4, 12.691, 4.131], [6.712, 9.992, 8.112], [4.489, 0.328, 4.94], [5.514, 2.417, 2.683], [2.087, 7.456, 3.236], [10.47, 1.091, 0.103], [3.494, 4.926, 2.817], [3.723, 10.417, 3.2], [9.817, 10.546, 8.362], [4.964, 3.762, 5.421], [2.157, 0.965, 6.905], [2.679, 3.855, 7.738], [11.314, 2.308, 10.302], [10.581, 6.587, 9.727], [1.932, 6.041, 0.275], [1.197, 10.735, 6.453], [10.424, 9.099, 11.358], [8.554, 6.461, 12.064], [8.616, 1.629, 2.793], [8.696, 7.249, 4.256], [4.339, 8.156, 1.022], [0.897, 1.82, 1.674]]}}, "structure_relaxed_by_dft": {"cubic_cell_side_angstrom": 12.802, "positions_angstrom": {"Al": [[11.395, 9.298, 6.237], [6.105, 10.857, 5.38], [9.457, 8.627, 1.583], [0.912, 1.61, 9.324], [4.937, 1.701, 7.404], [0.501, 10.25, 11.037], [8.892, 4.092, 10.511], [7.617, 4.894, 6.346], [10.241, 0.755, 8.177], [5.733, 7.468, 11.466]], "Ti": [[10.88, 3.112, 1.977], [5.788, 0.363, 9.857], [5.258, 4.624, 8.185], [2.377, 10.993, 0.461], [7.34, 9.359, 12.706], [8.471, 12.225, 4.58], [7.015, 2.042, 5.304], [3.753, 0.463, 12.069], [6.212, 12.343, 2.814], [1.085, 7.907, 6.259], [11.903, 7.393, 1.064], [0.158, 7.306, 11.167], [3.614, 0.235, 1.951], [12.251, 2.216, 4.11], [8.654, 9.738, 5.704], [7.107, 5.815, 9.31], [10.365, 10.265, 3.625], [11.825, 6.415, 7.013], [5.128, 11.003, 0.644], [1.217, 8.72, 0.646], [9.678, 1.831, 5.617], [12.402, 8.737, 8.767], [2.621, 11.972, 10.06], [11.032, 12.053, 10.731], [7.976, 8.403, 9.989], [2.271, 9.537, 8.513], [7.117, 7.224, 1.561]], "Zr": [[7.455, 2.712, 8.315], [0.751, 0.304, 11.954], [5.161, 10.429, 10.564], [9.208, 7.413, 7.332], [7.547, 4.421, 3.449], [4.22, 11.633, 7.668], [8.336, 3.368, 0.389], [12.275, 2.432, 6.856], [2.442, 2.556, 4.131], [11.707, 10.6, 0.769], [5.377, 6.864, 3.685], [0.999, 4.956, 5.452], [8.532, 1.114, 10.534], [0.586, 9.991, 3.229], [6.489, 7.595, 6.265], [0.014, 4.517, 9.181], [11.76, 7.563, 4.026], [9.709, 5.661, 1.972], [0.158, 4.868, 2.461], [8.186, 11.155, 10.929], [8.773, 11.589, 1.215], [3.604, 2.211, 9.892], [11.287, 12.211, 5.775], [3.435, 3.197, 0.355], [4.755, 7.809, 8.733], [6.966, 9.527, 3.032], [3.782, 5.339, 10.716], [2.923, 8.562, 11.198], [1.089, 3.41, 11.625], [12.763, 11.861, 8.46], [1.825, 6.732, 8.75], [3.628, 6.251, 6.139], [5.623, 5.196, 0.668], [11.268, 4.89, 12.392], [3.867, 9.021, 5.715], [6.112, 3.289, 11.131], [10.095, 4.13, 7.886], [6.541, 0.682, 0.06], [7.49, 12.75, 7.283], [11.231, 0.005, 2.746], [10.503, 4.558, 4.801], [1.41, 12.692, 3.951], [6.798, 10.031, 8.054], [4.41, 0.329, 4.909], [5.529, 2.478, 2.511], [1.996, 7.341, 3.451], [10.48, 1.036, 0.081], [3.35, 4.889, 2.864], [3.768, 10.488, 3.135], [9.83, 10.539, 8.452], [4.878, 3.779, 5.406], [2.07, 0.956, 6.834], [2.646, 3.814, 7.732], [11.209, 2.393, 10.374], [10.492, 6.507, 9.711], [1.898, 6.054, 0.242], [1.398, 10.704, 6.078], [10.44, 8.947, 11.489], [8.404, 6.474, 12.066], [8.646, 1.641, 2.815], [8.767, 7.196, 4.258], [4.225, 8.162, 1.173], [0.815, 1.958, 1.604]]}}, "notes_on_the_results": {"why_null": "Values of youngs_modulus_gpa, bulk_modulus_gpa and shear_modulus_gpa that aren't known to be sound are left out."}, "run_times": ["melt and quench on the learned potential PET-MAD-S 1.6, 6 runs (100 atoms): 5,993 to 9,766 s each on 4 vCPUs (AMD EPYC, Intel Xeon).", "r²SCAN relaxation in VASP, 6 runs (100 atoms): 1,562 to 2,986 s each on 16 vCPUs (AMD EPYC, Intel Xeon).", "r²SCAN elastic constants in VASP, 6 runs (100 atoms): 2,040 to 3,092 s each on 16 vCPUs (AMD EPYC, Intel Xeon)."]}